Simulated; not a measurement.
{"formula": "CsLaSiSe4", "space_group": "P2_1", "property": "orbital make-up of the electronic states", "method": {"name": "r²SCAN+rVV10, with Löwdin's projections of the states", "program": "our DFT code", "known_error": "In our tests on 61 crystals, our DFT code and VASP agreed within 0.05 eV on a centre and 1 point on a share nine times in ten, but another choice of orbitals often changes a share by 10 to 60% of itself, and typically moves a centre by 0.1 eV, or by 0.3 for an early metal's d and 0.7 for a metal's p."}, "notes": ["Our DFT code projects the states on free atoms' orbitals, made orthogonal by Löwdin's method, and our own script averages over energy, so counts and shares are approximate.", "A shell's centre is the mean energy of the middle 80% of its filled states, over all its element's atoms, and its marks are the means around their 10% and 90% points. Its count includes its share of the bonds, so a formally empty shell has one too.", "Energies are from the valence-band top, and states are counted down to −12 eV, or −17 for Cs 5p, La 5d, Si 3p and Se 4p. A shell may have gaps between its marks, so its centre is a mean and needn't be a level. Weight in a distant band can pull a mark far out, and the centre too.", "The shares of the highest filled and the lowest empty state are means over any states that are degenerate with them. Those within 0.3 eV can differ, since a flatter band nearby can outweigh that state.", "The rest of the states lies in shells that aren't named, such as most elements' outer s, or in no orbital, as between the atoms. Most metals' empty p shells aren't projected on, so their neighbours' counts and shares take in part of that weight.", "The empty d shell of Cs isn't projected on, so the other atoms' shares take in part of that weight.", "The d shell of La is wide enough to take in part of the neighbours' states, so its weight in the filled states can be too high.", "The f shell of La is empty in the free atom, so its count is mixed in from other states, and its weight in the filled states depends much on the projection.", "r²SCAN puts the empty f levels of La too low, so their share of the lowest empty states can be too high.", "These states are calculated without spin–orbit coupling, which would split Cs 5p and Se 4p.", "The remaining notes are on the crystal's structure and ground state.", "The gap in r²SCAN+rVV10 is typically 20 to 30% too narrow, by our tests."], "structure": {"cell": {"a": 6.723, "b": 7.081, "c": 9.772, "beta": 110.01}, "sites": [["Cs", "2a", 0.2275, 0, 0.4327], ["La", "2a", 0.2698, 0.9816, 0.9534], ["Si", "2a", 0.3018, 0.5112, 0.1789], ["Se", "2a", 0.109, 0.5074, 0.3265], ["Se", "2a", 0.0996, 0.5477, 0.9403], ["Se", "2a", 0.4604, 0.2526, 0.7775], ["Se", "2a", 0.5024, 0.2448, 0.2105]], "relaxed_in": "r²SCAN+rVV10", "starting_structure": "a calculated one from the Open Quantum Materials Database"}, "values": {"filled_shells": {"Cs 5p": {"electrons_per_atom": 6.0, "centre_eV": -7.72, "lower_mark_eV": -7.8, "upper_mark_eV": -7.5}, "La 5d": {"electrons_per_atom": 1.7, "centre_eV": null, "lower_mark_eV": null, "upper_mark_eV": -0.7}, "La 4f": {"electrons_per_atom": 0.2, "centre_eV": -0.99, "lower_mark_eV": -3.2, "upper_mark_eV": -0.3}, "Si 3p": {"electrons_per_atom": 2.3, "centre_eV": null, "lower_mark_eV": null, "upper_mark_eV": -2.7}, "Se 4p": {"electrons_per_atom": 4.7, "centre_eV": -1.7, "lower_mark_eV": -4.4, "upper_mark_eV": -0.4}}, "shares_within_0.3_eV_of_the_valence_band_top_percent": {"Se 4p": 92, "La 5d": 2, "La 4f": 2, "the rest": 3}, "shares_within_0.3_eV_of_the_conduction_band_bottom_percent": {"La 5d": 50, "La 4f": 13, "Se 4p": 13, "Si 3p": 2, "the rest": 21}, "shares_of_the_highest_filled_state_percent": {"Se 4p": 92, "La 5d": 3, "La 4f": 1, "the rest": 3}, "shares_of_the_lowest_empty_state_percent": {"La 5d": 58, "Se 4p": 14, "La 4f": 3, "Si 3p": 3, "the rest": 22}}, "ground_state": {"method": "r²SCAN+rVV10", "program": "our DFT code", "energy_above_hull_meV_per_atom": 0, "magnetic_order": "none"}, "notes_on_the_results": {"notes": ["Part of La 5d lies far down, among the s bands, which pull its lower mark down to −11.0 eV, and can pull its centre too, which comes out at −2.68 eV, so neither is given as a value.", "Part of Si 3p lies far down, among the s bands, which pull its lower mark down to −12.1 eV, and can pull its centre too, which comes out at −5.70 eV, so neither is given as a value.", "The highest energy at which Cs 5p holds most of the states is −7.59 eV, and the next band begins 0.90 eV above that."]}, "run_times": {"this_property": ["Our DFT code, r²SCAN+rVV10 single point with density of states (14 atoms, 48 k-points, 432-point k-mesh for the density of states): 87 s on 16 vCPUs (AMD EPYC)."]}}